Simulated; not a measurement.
{"formula": "Co3MnTe4", "space_group": "P-43m", "property": "magnetic ground state among collinear orders", "method": {"name": "r²SCAN", "program": "dft", "known_error": "On metals of V to Ni other than oxides and halides in our tests, it told rightly whether a magnet has a net moment or is an antiferromagnet in 82 of 96, made strong magnets' net moments 14% too large on average, and gave moments to 13 of 22 that have no magnetic order. Its competing phases and elements may have used one too. Put on one zero, their energies agreed within 0.13 meV per atom in nine of ten, but about one magnetic run in fifty ended in another state."}, "notes": ["The moments are spins alone, and a site's is that within a sphere whose radius is about 0.4 of its atom's shortest bond.", "The values with spin–orbit coupling rest on a further run, with no atom moved and the spins started along c. All the others leave it out.", "Plain r²SCAN's moments in the antiferromagnetic metals that we tested were about right where the measured ones are large, but 1 to 2 μB too high where those are about 2 μB or less. Plain r²SCAN also gives moments, small or large, to many metals that have no magnetic order.", "r²SCAN puts the magnetic metals Cr, Fe and Co too low in energy beside many of their compounds, so this crystal's energy above the hull may be too high."], "caution": "Some of these results are doubtful; see the notes after them.", "values": {"magnetic_order": "antiferromagnetic", "kind_of_order_is_decided_in_this_method": true, "net_moment_μB_per_formula_unit": 0.0, "site_moments_μB": {"Co": [2.2, -2.2], "Mn": [3.93, -3.93], "Te": [0.09, -0.09, 0.03, -0.03]}, "with_spin_orbit": {"sizes_of_spin_moments_μB": {"Co": 2.2, "Mn": 3.92}}, "without_it_on_the_same_k_points": {"sizes_of_spin_moments_μB": {"Co": 2.2, "Mn": 3.93}}, "list_of_orders": [{"order": "the ground state's order (spins opposed in 5/6 of the Co–Mn pairs at 3.00 Å)", "energy_meV_per_magnetic_atom": -21}, {"order": "spins opposed in 2/3 of the Co–Mn pairs at 3.00 Å", "energy_meV_per_magnetic_atom": -13.2}, {"order": "spins opposed in half of the Co–Mn pairs at 3.00 Å", "energy_meV_per_magnetic_atom": -4.3}, {"order": "Co opposed to Mn (spins opposed in all of the Co–Mn pairs at 3.00 Å)", "energy_meV_per_magnetic_atom": 0}]}, "structure": {"cell": {"a": 5.941}, "sites": [["Co", "3c", 0, 0.5, 0.5], ["Mn", "1b", 0.5, 0.5, 0.5], ["Te", "4e", 0.2405, 0.2405, 0.2405]], "relaxed_in": "r²SCAN", "starting_structure": "a guess, made by putting other elements into a known structure and scaling its cell"}, "ground_state": {"method": "r²SCAN", "program": "dft", "energy_above_hull_meV_per_atom": 125}, "notes_on_the_results": {"notes": ["By their coarse meshes of k-points, the list's energies can be several meV off.", "Started from a learned potential's guess instead, DFT relaxes the crystal into another form, with space group Cm and 25.76 Å³ per atom, which is 6 meV per atom lower, and which the energy above the hull doesn't count. That form is antiferromagnetic, with moments of up to 3.95 μB within atomic spheres.", "Spins are opposed in 5/6 of the Co–Mn pairs at 2.97 Å and in 1/3 of the Co–Co pairs at 4.20 Å.", "This is the lowest state found from seven collinear starts. The list's distances and energies, per Co or Mn atom, are from rougher runs with fewer k-points, on the structure relaxed from parallel spins. With the two compared states relaxed and with the full k-points, this state lies 33 meV per Co or Mn atom below the state that parallel spins led to. Some spins of a parallel start turned over by themselves, so there is no relaxed parallel state to compare with. The list leaves out further states, from +71 up.", "In its magnetic order, a distortion strains the crystal by up to 2.2% and shifts atoms by up to 0.08 Å, which is averaged out in the structure that is given.", "The ground state's bands, in r²SCAN, touch or overlap only slightly, and that functional can close a real gap."]}}